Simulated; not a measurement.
{"formula": "CuAu12Zn3", "space_group": "P4/mmm", "property": "relaxed structure and formation energy", "method": {"name": "r²SCAN", "program": "dft", "known_error": "On alloys and other crystals with few anions or none in our tests, it missed measured formation enthalpies by 0.05 eV per atom and volumes by 1.5% on average. Its competing phases and elements may have used any of our builds. Put on one zero, their energies agreed within 0.13 meV per atom in nine of ten, but about one magnetic run in fifty ended in another state."}, "notes": ["A learned potential took the relaxation's first steps, and DFT finished it. No distortion of lower symmetry was looked for, except any that an order of spins or orbitals brings, so the crystal may be unstable against one.", "The values with spin–orbit coupling rest on a further run, with no atom moved. All the others leave it out.", "The hull is built from a list of measured and predicted phases of these elements, in the same method. Most of those were relaxed by a learned potential and then loosely by DFT, which in a few left the potential's cell as it was.", "In our tests the cohesive energies of 22 transition metals missed by 0.4 eV per atom on average, and a compound carries its elements' errors in proportion.", "The states at the Fermi level are averaged over about 0.1 eV.", "A label such as Au1 counts that element's sites, in the structure's order.", "The formation energy is relative to fcc Cu, fcc Au and hcp Zn.", "Our list of phases has no other structure of this formula, so none was compared."], "values": {"formation_energy_eV_per_atom": -0.098, "energy_above_hull_meV_per_atom": 22, "cohesive_energy_eV_per_atom": 3.18, "band_gap_eV": 0.0, "states_at_fermi_level_per_eV_per_atom": 0.31, "unenhanced_sommerfeld_coefficient_mJ_per_K2_per_mol_of_atoms": 0.72, "density_g_per_cm3": 16.48, "volume_Å3_per_atom": 16.52, "magnetic_order": "none", "formation_energy_with_spin_orbit_eV_per_atom": -0.108, "band_gap_with_spin_orbit_eV": 0.0, "states_at_fermi_level_with_spin_orbit_per_eV_per_atom": 0.33, "dimensions_of_bonding": 3, "is_polar": false, "nearest_neighbours_Å": {"Au–Au": 2.83, "Cu–Au": 2.83, "Au–Zn": 2.84}, "neighbours": {"Cu": "12 Au (8 at 2.83 and 4 at 2.86 Å) [cuboctahedron]", "Au1": "8 Au at 2.83 Å and 4 Cu at 2.86 Å [cuboctahedron]", "Au2, Au3 and Au5": "4 Zn at 2.86 to 2.88 Å and 8 Au at 2.86 to 2.87 Å [cuboctahedron]", "Au4": "2 Cu at 2.83 Å, 8 Au (2 at 2.83 and 6 at 2.86 Å) and 2 Zn at 2.84 Å [cuboctahedron]", "Zn1 and Zn2": "12 Au at 2.84 to 2.88 Å [cuboctahedron]"}, "shortest_distances_of_other_pairs_Å": {"Cu–Zn": 3.98}, "lowest_mixture_of_other_formulas": [{"formula": "Au3Zn", "space_group": "Cmce", "share_of_atoms": 0.75, "formation_energy_eV_per_atom": -0.149, "structure_is_from": "the Materials Project"}, {"formula": "CuAu2", "space_group": "I4/mmm", "share_of_atoms": 0.188, "formation_energy_eV_per_atom": -0.046, "structure_is_from": "Alexandria"}, {"formula": "Au", "share_of_atoms": 0.062}], "energy_above_that_mixture_meV_per_atom": 22}, "structure": {"cell": {"a": 4.048, "c": 16.131}, "sites": [["Cu", "1a", 0, 0, 0], ["Au", "1c", 0.5, 0.5, 0], ["Au", "1d", 0.5, 0.5, 0.5], ["Au", "2h", 0.5, 0.5, 0.2486], ["Au", "4i", 0, 0.5, 0.123], ["Au", "4i", 0, 0.5, 0.3741], ["Zn", "1b", 0, 0, 0.5], ["Zn", "2g", 0, 0, 0.2469]], "relaxed_in": "r²SCAN", "before_relaxation": {"source": "a calculated one from the Alexandria database", "space_group": "P4/mmm", "cell": {"a": 4.138, "c": 16.043}, "sites": [["Cu", "1a", 0, 0, 0], ["Au", "1c", 0.5, 0.5, 0], ["Au", "1d", 0.5, 0.5, 0.5], ["Au", "2h", 0.5, 0.5, 0.2485], ["Au", "4i", 0, 0.5, 0.1229], ["Au", "4i", 0, 0.5, 0.3742], ["Zn", "1b", 0, 0, 0.5], ["Zn", "2g", 0, 0, 0.247]]}}, "notes_on_the_results": {"notes": ["No lower state came from starting with parallel spins."]}, "run_times": {"relaxation_and_ground_state": ["The learned potential PET-MAD, first guess at the structure, which DFT may not use (16 atoms): 14 s on 4 vCPUs (AMD EPYC).", "r²SCAN single point, 4 runs (16 atoms): from 25 s (144 k-points, light settings) to 51 s (144 k-points, spin-polarised, light settings) on 4 vCPUs (Intel Xeon), summing to 2.5 min.", "r²SCAN single point (16 atoms, 768 k-points): 16 s on 16 vCPUs (AMD EPYC).", "r²SCAN relaxation, 2 runs (16 atoms): 17 s (243 k-points, 5 steps) and 26 s (768 k-points, 6 steps) on 16 vCPUs.", "r²SCAN single point with band energies (16 atoms, 196 k-points, bands at 103 k-points): 22 s on 16 vCPUs (Intel Xeon).", "r²SCAN single point with density of states (16 atoms, 98 k-points, 784-point k-mesh for the density of states): 24 s on 16 vCPUs (Intel Xeon).", "r²SCAN+SOC single point with density of states (16 atoms, 98 k-points, 784-point k-mesh for the density of states): 95 s on 16 vCPUs (Intel Xeon).", "Together these used 64 vCPU-minutes."]}}